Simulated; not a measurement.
{"material": "amorphous SiO₂/largely crystalline HfO₂ with an oxide layer of 50% Nb and 50% Sc, at 10.9×10¹⁴ cations/cm²", "family": "thinner and thicker dipole layers between amorphous silica and largely crystalline hafnia", "design": {"dopant": "Nb", "codopant": "Sc", "share": 50, "cations": 12}, "added_cations_1e14_per_cm2": {"Nb": 5.44, "Sc": 5.44}, "method": "Learned potentials made this structure. NEP89 quenched the two films, and PET-MAD relaxed them, and then, with every mass set to 25 u, melted the middle of the stack at 5000 K, held it at 3200 K for 4.5 ps, cooled it to 1400 K in 9 ps and then to 100 K, and relaxed it. r²SCAN at 500 eV (PAW, Γ point, dipole correction) then relaxed it for up to 12 steps, towards 0.12 eV/Å. Atoms tagged 0 stayed where the potentials put them, and those tagged 2 moved as one body. The undoped stacks' and crystalline oxides' values were calculated beforehand in the DFT code, with the same PAW files. A threshold shift is the vacuum step of a blank, which is the same stack with a layer of HfO₂, less this stack's. The blank's layer has as many cations as this one. What HSE06 adds to the blank is taken from a blank with eight. No cell was tested for whether bonds still join the silica to the hafnia.", "check_against_measurements": "At this dose the method failed its check. With La, Al and Y, mean shifts from the blank were 0.37 V off, where predicting no shift gives 0.29, though the three came out in the measured order. From the stack with no layer, which wasn't the check's zero, they were 0.20 V off. The measured values were interpolated or scaled from other doses, and the other elements and quantities are unchecked at this one. No measured shift was compared for Nb. Measured with Sc alone, in other stacks: −0.05 V for a whole film of its oxide, with fixed charge taken out (Adachi et al., ECS Transactions 11(4), 157, 2007).", "limits": "There is no silicon channel, gate metal or fixed charge, and the layer was put at the interface by hand. The potentials have no explicit long-range electrostatics. PET-MAD's energies favour large dipoles more than r²SCAN's do, so it probably exaggerates differences between layers. The slab's free faces can set its gap. The melt's height is fixed by an assumed volume for each oxide, which the added thickness mostly repeats.", "note": "This is one small glass. Its step scatters from glass to glass by 0.6 to 1.2 V, depending on the layer, so only the mean of many is a prediction. A state's shares are as the DFT code divides it among the atoms, and another division would give other shares.", "zero_of_the_shifts": "The blank only adds HfO₂ to HfO₂, which should shift nothing, yet its vacuum step lies 0.41 ± 0.05 V from that of the stack with no layer, for an unknown cause. So the zero of these shifts is unsure by about that much, and those from the blank were mostly more negative than the measured ones. This layer's mean shift is negative from the blank and positive from the stack with no layer, so the calculation doesn't show which way it moves a threshold.", "threshold_shift_of_all_cells_V": {"mean": -0.199, "standard_error": 0.065, "cells": 128, "mean_from_the_stack_with_no_layer": 0.211}, "r2SCAN": {"vacuum_step_hafnia_less_silica_eV": -0.791, "slab_gap_eV": 2.765, "highest_filled_state_shares": {"O": 0.95, "Si": 0.0, "Hf": 0.05, "Sc": 0.0, "Nb": 0.0}, "lowest_empty_state_shares": {"O": 0.32, "Si": 0.03, "Hf": 0.0, "Sc": 0.01, "Nb": 0.64}, "threshold_shift_V": -1.002, "largest_force_left_eV_per_angstrom": 0.101, "dopants": {"Nb": {"effective_coordination_number": 4.94, "oxygen_bond_angstrom": 1.943, "share_of_its_oxygens_on_Si": 0.33, "share_of_its_oxygens_on_Hf": 0.44}, "Sc": {"effective_coordination_number": 4.52, "oxygen_bond_angstrom": 2.046, "share_of_its_oxygens_on_Si": 0.32, "share_of_its_oxygens_on_Hf": 0.52}}, "Si_O_Si_bridges": 39, "oxygens_on_one_Si": 18, "O_O_bonds": 0}, "structure_from_the_learned_potentials": {"cell_angstrom": [10.5, 10.5, 31.0], "elements": "O O O O O O Si Si Si O O O Si O Si Si Si Si O O O O O Si O O O Si O O Si O O O Si O O O Si O O Si O O O O O Si Si O Si O O O O O Si O O Si O Si O Si Si Si O O Si O O O O Hf Hf O Hf Hf O O Hf O O O Hf O O O O O O O Hf O Hf O O O O O Hf Hf O O O Hf Hf Hf O Hf O Hf O O O Hf O Hf O O O O O Hf O O O O O Hf O O Hf O Hf O O O Hf O O Hf Hf O Sc O Sc O O O O O O Nb O Nb O O Nb O O O Sc Sc O O O Sc O O Nb O O O Nb Sc Nb O O O", "tags": "110011000000110100011000011101011011011011000001000010111000010101010111122221121222212121222121212221222112111121121212212111122212111111112212111111111111111111111111111111111111", "positions_angstrom": [[0.801, 5.831, 11.696], [3.308, 5.571, 10.758], [2.245, 6.961, 6.122], [9.739, 0.756, 5.336], [0.226, 9.479, 9.973], [6.293, 10.257, 10.635], [4.377, 3.445, 6.904], [8.325, 4.834, 6.684], [2.793, 5.748, 7.051], [3.972, 4.904, 6.272], [1.731, 2.239, 8.974], [9.006, 8.667, 5.664], [8.04, 6.26, 13.345], [3.778, 0.416, 9.807], [6.05, 4.673, 8.912], [7.581, 0.66, 11.107], [5.438, 9.182, 6.74], [8.047, 7.608, 6.461], [8.058, 1.578, 7.107], [1.15, 9.739, 16.944], [9.254, 9.345, 16.344], [2.16, 9.079, 7.873], [0.265, 2.458, 6.912], [9.608, 6.411, 8.695], [4.755, 3.789, 8.464], [6.681, 3.917, 10.218], [2.65, 4.876, 13.207], [1.4, 0.521, 13.029], [3.973, 8.956, 6.065], [5.512, 4.049, 12.811], [6.451, 1.424, 6.984], [6.866, 1.91, 11.884], [1.877, 3.472, 11.196], [10.213, 9.863, 7.543], [9.724, 6.027, 11.746], [8.787, 1.036, 10.016], [1.187, 9.284, 5.465], [5.607, 6.107, 9.474], [0.188, 8.485, 16.506], [9.506, 5.06, 7.797], [9.257, 6.151, 10.215], [2.16, 4.976, 11.706], [5.422, 9.258, 8.383], [1.712, 4.614, 7.523], [3.032, 2.526, 6.79], [6.487, 8.022, 6.334], [5.645, 2.652, 6.272], [4.089, 6.616, 9.789], [9.346, 2.083, 6.246], [3.34, 6.514, 8.363], [2.411, 8.58, 6.337], [6.914, 4.845, 7.531], [0.596, 0.84, 11.608], [8.411, 7.38, 8.07], [8.665, 10.175, 11.904], [1.738, 9.442, 13.286], [9.883, 0.075, 10.824], [0.404, 7.352, 8.466], [8.251, 6.157, 5.747], [1.647, 2.975, 7.545], [6.047, 0.08, 6.181], [7.606, 9.216, 16.738], [5.942, 1.275, 8.517], [5.948, 3.234, 11.496], [10.173, 9.781, 5.922], [5.281, 0.029, 9.355], [8.738, 3.546, 5.763], [4.48, 2.648, 10.948], [0.667, 8.96, 8.487], [3.404, 0.255, 15.201], [4.248, 7.974, 10.612], [4.658, 9.611, 13.427], [2.342, 5.859, 18.134], [2.125, 4.436, 24.132], [9.122, 4.429, 24.138], [0.374, 0.294, 23.84], [0.379, 7.019, 25.233], [7.408, 4.81, 21.369], [3.716, 4.202, 19.864], [7.377, 5.544, 23.853], [7.526, 8.712, 21.47], [7.377, 0.295, 23.847], [5.628, 5.875, 25.664], [0.358, 3.016, 23.649], [3.875, 1.766, 25.233], [9.175, 4.237, 22.02], [2.124, 0.626, 25.65], [3.431, 8.146, 16.268], [5.622, 3.064, 25.617], [0.337, 6.718, 20.641], [2.134, 8.319, 25.596], [3.893, 8.268, 23.645], [0.37, 1.767, 25.232], [7.388, 3.815, 19.668], [3.884, 7.021, 25.232], [9.318, 8.841, 19.807], [9.129, 8.316, 25.61], [3.758, 7.286, 13.6], [2.13, 5.879, 25.656], [2.117, 3.066, 25.599], [5.629, 9.681, 24.128], [2.023, 5.454, 20.163], [9.125, 0.621, 25.658], [3.878, 0.295, 23.838], [5.634, 8.317, 25.608], [3.752, 8.57, 21.48], [2.905, 9.236, 18.187], [5.628, 4.43, 24.141], [7.692, 6.772, 20.802], [5.67, 0.345, 19.223], [4.147, 3.248, 17.297], [9.291, 3.665, 18.227], [5.62, 0.621, 25.656], [9.794, 1.496, 20.635], [2.058, 4.365, 21.928], [7.373, 1.767, 25.24], [7.178, 0.023, 20.536], [9.124, 9.68, 24.131], [3.546, 2.764, 14.754], [9.132, 5.874, 25.662], [3.883, 3.016, 23.652], [7.447, 3.744, 16.754], [3.881, 5.543, 23.848], [0.463, 8.632, 21.247], [2.935, 5.48, 15.768], [0.252, 4.078, 19.693], [5.984, 2.092, 14.771], [9.116, 3.064, 25.616], [7.371, 3.014, 23.655], [2.127, 9.685, 24.125], [4.165, 9.717, 19.881], [0.375, 5.542, 23.847], [3.725, 2.997, 21.503], [5.04, 2.011, 20.23], [0.346, 2.883, 21.456], [5.638, 9.074, 22.031], [9.182, 1.643, 17.819], [6.889, 10.33, 15.828], [4.196, 4.61, 14.304], [5.591, 4.32, 21.995], [0.373, 8.266, 23.647], [7.381, 7.021, 25.239], [5.465, 3.512, 18.808], [7.383, 8.265, 23.65], [1.053, 5.801, 16.432], [9.263, 7.241, 12.757], [4.498, 1.116, 13.772], [5.606, 5.469, 18.078], [10.475, 7.299, 17.599], [6.622, 6.868, 12.958], [8.666, 4.976, 12.464], [3.115, 6.827, 21.018], [1.519, 2.013, 16.937], [4.043, 6.296, 17.219], [2.828, 1.182, 12.471], [7.218, 1.788, 16.046], [0.904, 7.646, 15.327], [1.596, 8.975, 19.617], [2.793, 1.933, 10.583], [10.398, 4.28, 16.792], [8.413, 5.637, 18.082], [7.272, 9.732, 18.239], [5.194, 8.032, 12.32], [8.864, 0.319, 19.419], [7.193, 7.659, 16.676], [8.803, 1.756, 15.201], [8.147, 5.856, 14.927], [10.443, 1.017, 16.111], [0.748, 1.132, 14.32], [4.182, 7.673, 18.461], [3.119, 8.768, 14.447], [3.903, 0.472, 17.765], [9.248, 9.451, 22.105], [2.111, 9.5, 22.071], [3.237, 1.83, 16.488], [9.354, 6.944, 19.269], [7.185, 5.693, 16.551], [2.12, 1.911, 21.333], [6.306, 1.786, 17.937], [5.418, 5.724, 15.647]]}, "structure_after_r2SCAN": {"cell_angstrom": [10.5, 10.5, 31.0], "elements": "O O O O O O Si Si Si O O O Si O Si Si Si Si O O O O O Si O O O Si O O Si O O O Si O O O Si O O Si O O O O O Si Si O Si O O O O O Si O O Si O Si O Si Si Si O O Si O O O O Hf Hf O Hf Hf O O Hf O O O Hf O O O O O O O Hf O Hf O O O O O Hf Hf O O O Hf Hf Hf O Hf O Hf O O O Hf O Hf O O O O O Hf O O O O O Hf O O Hf O Hf O O O Hf O O Hf Hf O Sc O Sc O O O O O O Nb O Nb O O Nb O O O Sc Sc O O O Sc O O Nb O O O Nb Sc Nb O O O", "tags": "110011000000110100011000011101011011011011000001000010111000010101010111122221121222212121222121212221222112111121121212212111122212111111112212111111111111111111111111111111111111", "positions_angstrom": [[0.853, 5.774, 11.772], [3.31, 5.571, 10.729], [2.245, 6.961, 6.122], [9.739, 0.756, 5.336], [0.272, 9.489, 9.979], [6.416, 10.222, 10.58], [4.377, 3.445, 6.904], [8.325, 4.834, 6.684], [2.793, 5.748, 7.051], [3.972, 4.904, 6.272], [1.731, 2.239, 8.974], [9.006, 8.667, 5.664], [8.113, 6.204, 13.356], [3.847, 0.423, 9.862], [6.05, 4.673, 8.912], [7.676, 0.641, 11.095], [5.438, 9.182, 6.74], [8.047, 7.608, 6.461], [8.058, 1.578, 7.107], [1.698, 9.933, 16.979], [9.79, 9.504, 16.454], [2.16, 9.079, 7.873], [0.265, 2.458, 6.912], [9.608, 6.411, 8.695], [4.755, 3.789, 8.464], [6.762, 3.902, 10.159], [2.868, 4.97, 13.232], [1.632, 0.552, 13.059], [3.973, 8.956, 6.065], [5.7, 4.053, 12.779], [6.451, 1.424, 6.984], [6.907, 1.875, 11.846], [1.959, 3.47, 11.27], [10.213, 9.863, 7.543], [9.778, 5.983, 11.753], [8.912, 1.07, 10.064], [1.187, 9.284, 5.465], [5.612, 6.098, 9.489], [0.735, 8.683, 16.572], [9.506, 5.06, 7.797], [9.321, 6.135, 10.221], [2.251, 4.982, 11.775], [5.422, 9.258, 8.383], [1.712, 4.614, 7.523], [3.032, 2.526, 6.79], [6.487, 8.022, 6.334], [5.645, 2.652, 6.272], [4.096, 6.626, 9.793], [9.346, 2.083, 6.246], [3.34, 6.514, 8.363], [2.411, 8.58, 6.337], [6.914, 4.845, 7.531], [0.734, 0.795, 11.669], [8.411, 7.38, 8.07], [8.745, 10.172, 11.923], [2.035, 9.504, 13.313], [9.99, 0.087, 10.879], [0.404, 7.352, 8.466], [8.251, 6.157, 5.747], [1.647, 2.975, 7.545], [6.047, 0.08, 6.181], [8.156, 9.317, 16.834], [5.942, 1.275, 8.517], [6.045, 3.239, 11.45], [10.173, 9.781, 5.922], [5.328, 0.021, 9.366], [8.738, 3.546, 5.763], [4.559, 2.707, 10.92], [0.667, 8.96, 8.487], [3.807, 0.39, 15.196], [4.295, 7.969, 10.637], [4.915, 9.72, 13.355], [2.865, 5.965, 18.186], [2.862, 4.519, 24.199], [9.859, 4.513, 24.205], [1.11, 0.377, 23.908], [1.115, 7.102, 25.301], [8.12, 4.883, 21.465], [4.408, 4.346, 19.893], [8.113, 5.628, 23.92], [8.256, 8.812, 21.523], [8.113, 0.379, 23.914], [6.364, 5.958, 25.732], [1.094, 3.099, 23.716], [4.611, 1.849, 25.3], [9.898, 4.317, 22.087], [2.86, 0.709, 25.718], [3.861, 8.271, 16.311], [6.358, 3.147, 25.685], [1.016, 6.844, 20.629], [2.87, 8.402, 25.664], [4.629, 8.351, 23.712], [1.106, 1.85, 25.3], [8.073, 3.933, 19.733], [4.62, 7.104, 25.3], [9.873, 8.911, 19.901], [9.865, 8.4, 25.678], [4.039, 7.377, 13.677], [2.866, 5.962, 25.724], [2.853, 3.149, 25.666], [6.365, 9.764, 24.196], [2.679, 5.549, 20.22], [9.861, 0.704, 25.725], [4.614, 0.379, 23.906], [6.37, 8.4, 25.675], [4.491, 8.651, 21.572], [3.472, 9.41, 18.24], [6.364, 4.513, 24.208], [8.386, 6.839, 20.906], [6.315, 0.429, 19.351], [4.786, 3.342, 17.311], [9.887, 3.788, 18.355], [6.356, 0.704, 25.723], [10.524, 1.529, 20.779], [2.768, 4.496, 21.989], [8.109, 1.85, 25.307], [7.863, 0.175, 20.629], [9.86, 9.763, 24.198], [3.982, 2.948, 14.77], [9.868, 5.957, 25.729], [4.619, 3.1, 23.719], [7.782, 3.844, 16.936], [4.617, 5.626, 23.915], [1.163, 8.745, 21.287], [3.334, 5.618, 15.8], [0.888, 4.161, 19.751], [6.354, 2.056, 14.791], [9.852, 3.147, 25.683], [8.107, 3.097, 23.722], [2.863, 9.768, 24.192], [4.774, 9.804, 19.938], [1.111, 5.625, 23.914], [4.451, 3.151, 21.544], [5.725, 2.154, 20.266], [1.062, 2.957, 21.531], [6.369, 9.186, 22.079], [9.834, 1.788, 17.988], [7.429, 10.426, 15.931], [4.495, 4.845, 14.282], [6.299, 4.417, 22.072], [1.109, 8.35, 23.715], [8.117, 7.104, 25.307], [6.143, 3.624, 18.78], [8.119, 8.348, 23.717], [1.506, 5.949, 16.498], [9.301, 7.206, 12.743], [4.808, 1.262, 13.704], [6.145, 5.636, 18.114], [11.058, 7.481, 17.654], [6.671, 6.779, 12.991], [8.718, 4.93, 12.452], [3.764, 6.98, 20.995], [2.09, 2.19, 16.983], [4.517, 6.441, 17.23], [3.012, 1.256, 12.469], [7.61, 1.887, 16.079], [1.422, 7.861, 15.355], [2.096, 9.266, 19.621], [2.867, 1.969, 10.587], [10.892, 4.404, 16.834], [8.989, 5.769, 18.092], [7.838, 9.778, 18.349], [5.368, 8.101, 12.286], [9.542, 0.433, 19.526], [7.754, 7.762, 16.694], [9.249, 1.991, 15.377], [8.346, 5.81, 14.919], [10.951, 1.222, 16.235], [1.05, 1.187, 14.368], [4.749, 7.821, 18.441], [3.416, 8.886, 14.515], [4.471, 0.599, 17.777], [9.971, 9.547, 22.173], [2.837, 9.554, 22.122], [3.792, 1.97, 16.507], [9.955, 7.04, 19.335], [7.62, 5.799, 16.671], [2.853, 2.047, 21.372], [6.902, 1.809, 18.001], [5.79, 5.852, 15.704]]}, "run_times": ["melt and quench of 2 cells with the learned potential PET-MAD, 64 runs (180 atoms): 2,268 to 5,567 s each on 4 vCPUs (AMD EPYC, Intel Xeon).", "r²SCAN relaxation, 128 runs (180 atoms): 93 to 1,139 s each on 16 vCPUs (AMD EPYC, Intel Xeon).", "HSE06 single point, 4 runs (180 atoms): 490 to 1,133 s each on 16 vCPUs (AMD EPYC, Intel Xeon)."]}